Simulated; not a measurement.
{"formula": "ZrNi2Al5", "space_group": "I4/mmm", "property": "Bader charges", "method": {"name": "r²SCAN, with Bader's analysis of the density", "program": "our DFT code", "known_error": "In our tests on over 100 crystals, our DFT code's and VASP's mean charges of an element differed by 0.01 e in the median, and by about 0.3 e at most, in perchlorates, where our DFT code's match a calculation with all the electrons."}, "notes": ["Sites are numbered by element in the order of the structure's list, and are given only where an element's atoms differ by 0.05 e or more.", "A Bader charge is not an oxidation state: in a salt it's usually smaller, and in an alloy it also counts how the atoms share the space.", "Our own script averages the atoms' charges, and gives any maximum of the density on a bond between two like atoms of a non-metal or metalloid to those atoms.", "Electrons between the atoms, as in an electride, count as an atom's unless the density has a maximum there."], "structure": {"cell": {"a": 3.999, "c": 14.469}, "sites": [["Zr", "2a", 0, 0, 0], ["Ni", "4e", 0, 0, 0.2395], ["Al", "2b", 0, 0, 0.5], ["Al", "8g", 0, 0.5, 0.1483]], "relaxed_in": "r²SCAN", "starting_structure": "a calculated one from the Materials Project"}, "values": {"mean_charges_e": {"Zr": 0.84, "Ni": -2.33, "Al": 0.76}, "charges_of_unlike_sites_e": {"Al1": -0.35, "Al2": 1.04}, "mean_basin_volumes_Å3": {"Zr": 16.4, "Ni": 20.2, "Al": 11.8}}, "ground_state": {"method": "r²SCAN", "program": "our DFT code", "energy_above_hull_meV_per_atom": 3, "magnetic_order": "none"}, "run_times": {"this_property": ["Our DFT code, r²SCAN single point with Bader charges (8 atoms, 800 k-points): 48 s on 4 vCPUs (AMD EPYC)."]}}